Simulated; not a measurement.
{"formula": "CaAc2H8", "space_group": "Immm", "property": "relaxed structure and formation energy", "method": {"name": "r²SCAN", "program": "dft", "known_error": "On compounds other than oxides and halides in our tests, it missed measured formation enthalpies by 0.06 eV per atom and volumes by 1.6% on average."}, "notes": ["A learned potential took the relaxation's first steps, and DFT finished it. No distortion of lower symmetry was looked for, except any that an order of spins or orbitals brings, so the crystal may be unstable against one.", "The values with spin–orbit coupling rest on a further run, with no atom moved. All the others leave it out.", "The hull is built from a list of measured and predicted phases of these elements, in the same method. Most of those were relaxed by a learned potential and then loosely by DFT, which in a few left the potential's cell as it was.", "The formation energy leaves out zero-point energy, which matters with so much hydrogen.", "A label such as H1 counts that element's sites, in the structure's order.", "The formation energy is relative to fcc Ca, fcc Ac and H₂ molecules.", "Our list of phases has no other structure of this formula, so none was compared.", "Actinium has no stable isotope, so this crystal is radioactive.", "The gap in r²SCAN is typically 20 to 30% too narrow, by our tests."], "structure": {"cell": {"a": 4.177, "b": 5.468, "c": 12.39}, "sites": [["Ca", "2a", 0, 0, 0], ["Ac", "4i", 0, 0, 0.3251], ["H", "4h", 0, 0.2424, 0.5], ["H", "4j", 0.5, 0, 0.1954], ["H", "8l", 0, 0.2571, 0.1444]], "relaxed_in": "r²SCAN", "before_relaxation": {"source": "a calculated one from the Alexandria database", "space_group": "Immm", "cell": {"a": 4.156, "b": 5.45, "c": 12.29}, "sites": [["Ca", "2a", 0, 0, 0], ["Ac", "4i", 0, 0, 0.3249], ["H", "4h", 0, 0.243, 0.5], ["H", "4j", 0.5, 0, 0.1933], ["H", "8l", 0, 0.2574, 0.1457]]}}, "values": {"formation_energy_eV_per_atom": -0.669, "energy_above_hull_meV_per_atom": 6, "cohesive_energy_eV_per_atom": 3.2, "band_gap_eV": 1.98, "gap_is_direct": false, "least_direct_gap_eV": 2.96, "density_g_per_cm3": 5.89, "volume_Å3_per_atom": 12.86, "magnetic_order": "none", "formation_energy_with_spin_orbit_eV_per_atom": -0.668, "band_gap_with_spin_orbit_eV": 1.97, "least_direct_gap_with_spin_orbit_eV": 2.96, "dimensions_of_bonding": 3, "is_polar": false, "nearest_neighbours_Å": {"Ca–H": 2.28, "H–H": 2.39, "Ac–H": 2.5}, "neighbours": {"Ca": "8 H (4 at 2.28 and 4 at 2.52 Å) [CaH₈ cube]", "Ac": "12 H at 2.50 to 2.75 Å [AcH₁₂ anticuboctahedron]", "H1": "2 Ca at 2.52 Å and 2 Ac at 2.54 Å", "H2": "2 H at 2.39 Å (68° apart) and 4 Ac (2 at 2.64 and 2 at 2.75 Å)", "H3": "1 Ca at 2.28 Å and 3 Ac (2 at 2.50 and 1 at 2.64 Å)"}, "shortest_distances_of_other_pairs_Å": {"Ac–Ac": 3.91}, "lowest_mixture_of_other_formulas": [{"formula": "AcH3", "space_group": "Fm-3m", "share_of_atoms": 0.727, "formation_energy_eV_per_atom": -0.675, "structure_is_from": "the Materials Project"}, {"formula": "CaH2", "space_group": "Pnma", "share_of_atoms": 0.273, "formation_energy_eV_per_atom": -0.673, "structure_is_from": "the Materials Project"}], "energy_above_that_mixture_meV_per_atom": 6}, "notes_on_the_results": {"notes": ["Through its 8 H, Ca shares edges with 2 Ca and 10 Ac. Through its 12 H, Ac shares faces with 6 Ac, edges with 5 Ca and 1 Ac, and corners with 2 Ac.", "No moments survive from a start with parallel spins.", "The band gap is indirect, from a point near k = (0, 0.17, 1) to a point near k = (0.37, 0, 1). The least direct gap lies at a point near k = (0.11, 0, 1). Here k is in the reciprocal axes of the conventional cell."]}, "run_times": {"relaxation_and_ground_state": ["The learned potential PET-MAD, first guess at the structure, which DFT may not use (11 atoms): 12 s on 4 vCPUs (AMD EPYC).", "r²SCAN single point, 3 runs (11 atoms): from 8 s (48 k-points) to 24 s (72 k-points, spin-polarised) on 4 vCPUs (Intel Xeon), summing to 50 s.", "r²SCAN relaxation (11 atoms, 72 k-points, 7 steps): 56 s on 4 vCPUs (Intel Xeon).", "r²SCAN single point with band energies, 4 runs (11 atoms, 72 k-points): from 9 s (bands at 10 k-points) to 20 s (bands at 97 k-points) on 4 vCPUs (Intel Xeon), summing to 49 s.", "r²SCAN+SOC single point with band energies (11 atoms, 48 k-points, bands at 14 k-points): 13 s on 16 vCPUs (Intel Xeon).", "Together these used 15 vCPU-minutes."]}}